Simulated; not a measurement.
{"formula": "C22H20F4I2N4O2", "space_group": "P-1", "property": "band gap under pressure", "method": {"name": "r²SCAN+rVV10, from cells of slightly less and more volume with the shape and atoms relaxed, at 0 K", "program": "dft", "known_error": "In our tests of r²SCAN on nine mostly stiff crystals without moments, the gap's dE/d ln V was on average 1.0 eV from the measured one and its dE/dP 7 meV per GPa, though a soft crystal's error per GPa can be many times that."}, "notes": ["Its molecules, chains or layers are only weakly bound to one another, so the modulus, and any slope per GPa, is rough.", "The slopes leave out spin–orbit coupling, which can change them.", "The remaining notes are on the crystal's structure and ground state.", "In a crystal of molecules, the gap in r²SCAN+rVV10 was typically 35 to 45% narrower than by G₀W₀ in our tests."], "caution": "Some of these results are doubtful; see the notes after them.", "values": {"gap_slope_with_pressure_meV_per_GPa": -62.1, "gap_slope_with_log_volume_eV": 0.7, "least_direct_gap_slope_with_log_volume_eV": 0.79, "hydrostatic_bulk_modulus_GPa": 11.2}, "structure": {"cell": {"a": 4.834, "b": 9.37, "c": 12.898, "alpha": 104.84, "beta": 98.61, "gamma": 90.89}, "sites": [["C", "2i", 0.0045, 0.0158, 0.1086], ["C", "2i", 0.022, 0.3391, 0.6548], ["C", "2i", 0.0798, 0.5662, 0.7935], ["C", "2i", 0.096, 0.496, 0.1523], ["C", "2i", 0.1392, 0.4831, 0.694], ["C", "2i", 0.1535, 0.7135, 0.2858], ["C", "2i", 0.1867, 0.0883, 0.9638], ["C", "2i", 0.188, 0.1013, 0.0733], ["C", "2i", 0.2695, 0.9319, 0.5901], ["C", "2i", 0.3208, 0.5464, 0.6301], ["C", "2i", 0.3968, 0.7884, 0.5968], ["H", "2i", 0.0683, 0.2694, 0.579], ["H", "2i", 0.023, 0.7115, 0.622], ["H", "2i", 0.0441, 0.9271, 0.5896], ["H", "2i", 0.1463, 0.434, 0.0746], ["H", "2i", 0.1687, 0.6781, 0.8285], ["H", "2i", 0.2487, 0.8252, 0.3144], ["H", "2i", 0.3184, 0.469, 0.5503], ["H", "2i", 0.3157, 0.9607, 0.5176], ["H", "2i", 0.3659, 1.0186, 0.6611], ["H", "2i", 0.4615, 0.4379, 0.3287], ["O", "2i", 0.3585, 0.2357, 0.4173], ["N", "2i", 0.2144, 0.6327, 0.1916], ["N", "2i", 0.2282, 0.6898, 0.6201], ["I", "2i", 0.4502, 0.223, 0.9066], ["F", "2i", 0.025, 0.032, 0.2157], ["F", "2i", 0.3754, 0.1941, 0.1487]], "relaxed_in": "r²SCAN+rVV10", "starting_structure": "a measured one from the Crystallography Open Database"}, "ground_state": {"method": "r²SCAN+rVV10", "program": "dft", "energy_above_hull_meV_per_atom": 310, "band_gap_eV": 3.48, "band_gap_with_spin_orbit_eV": 3.44, "magnetic_order": "none"}, "notes_on_the_results": {"notes": ["With 2% less and more volume (steps of 0.02 in ln V), and the shape and atoms relaxed, the pressure changes by +0.25 and −0.20 GPa, which is a bulk modulus of 11.2 GPa. Each 1% of volume changes a by 0.04%, b by 0.68% and c by 0.24%, and the angles too.", "The r²SCAN+rVV10 gap changes by −13 meV when squeezed and by +15 meV when stretched, so dE/d ln V is 0.70 eV and dE/dP is −62.1 meV per GPa.", "The least direct gap changes by −15 meV when squeezed and by +17 meV when stretched, so its dE/d ln V is 0.79 eV and its dE/dP is −70.1 meV per GPa.", "A slope of under 1 eV in the volume is within the method's error, so even its sign is unsure.", "The remaining notes are on the crystal's structure and ground state.", "Its volume ends 5% smaller than in the measured structure from which it began. The calculation leaves out thermal and zero-point expansion."]}, "run_times": {"this_property": ["r²SCAN+rVV10 relaxation in a fixed cell, 11 runs (54 atoms, 84 k-points): from 21 s (1 step) to 3.6 min (12 steps) on 16 vCPUs, summing to 19 min.", "r²SCAN+rVV10 single point with band energies, 3 runs (54 atoms, 20 k-points): from 10 s (bands at 46 k-points) to 32 s (bands at 52 k-points) on 16 vCPUs, summing to 53 s.", "Together these used 5.3 vCPU-hours."]}}